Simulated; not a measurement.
{"formula": "HgTe", "space_group": "P3_221", "property": "point defect", "of": {"defect": "Li on Hg's site"}, "method": {"name": "DD-RSH-CAM supercell at one k-point, with the atoms held where r²SCAN+rVV10 left them after a search in PBEsol, and corrected for its size", "program": "VASP 6.6.1, with our DFT code for the band gap and the permittivities, and pydefect 0.10.1 for the correction", "known_error": "Four deep acceptors' levels were 0.4 to 1.2 eV deeper than measured."}, "notes": ["Charges from +1 to −1 were calculated, in a supercell of 54 atoms whose images lie 13.0 Å apart. There, at one mean-value k-point, away from Γ, VASP relaxed eight defect structures with PBEsol, and then, with r²SCAN+rVV10, the best at each charge that the defect held. A relaxation stops, often at its first step in the second functional, once it is predicted to gain under 4 meV more in the first or 8 meV in the second, and that gain is counted. One that runs out of steps may have up to 50 meV left. The size correction (after Kumagai and Oba) uses a static permittivity of 28 to 42 by axis.", "The remaining notes are on the crystal's structure and ground state.", "Without spin–orbit coupling, a narrow gap in r²SCAN+rVV10 of a compound of Sb, Te, Hg or Tl can be too wide as well as too narrow."], "caution": "Some of these results are doubtful; see the notes after them.", "structure": {"cell": {"a": 4.558, "c": 10.284}, "sites": [["Hg", "3a", 0.3374, 0, "2/3"], ["Te", "3b", 0.4695, 0, "1/6"]], "relaxed_in": "r²SCAN+rVV10", "starting_structure": "a calculated one from the Materials Project"}, "values": {"host_band_gap_eV": 0.94, "stable_charges": [1, -1], "further_charges_may_be_stable": true, "transition_levels": [{"charges": "+1/-1", "above_valence_band_eV": 0.11, "below_conduction_band_eV": 0.83}]}, "ground_state": {"method": "r²SCAN+rVV10", "program": "our DFT code", "energy_above_hull_meV_per_atom": 9, "magnetic_order": "none"}, "notes_on_the_results": {"notes": ["VASP then ran DD-RSH-CAM on two of the defect's structures and on the perfect cell, with the atoms held. Those are the states that were stable in r²SCAN or might become so, and the hybrid hasn't tested any other charge. The valence-band top is the perfect cell's highest level, moved by r²SCAN's step from its k-point to the true top, and the gap of 0.9 eV is DD-RSH-CAM's by our DFT code. These values leave out spin–orbit coupling, which narrows the ground state's gap by 0.04 eV. DD-RSH-CAM's share of exact exchange falls from 100% at short range to 7% at long range, which is the inverse of the crystal's electronic permittivity, and is half way between at 0.4 Å.", "As the Fermi level rises through the gap, the defect's charge goes from +1 to −1. (+1/−1) lies 0.11 eV above the valence-band top and 0.83 eV below the conduction-band bottom. It takes more than one electron at once, but there the charge 0 lies 0.10 eV higher by a hydrogen-like estimate, so near that a negative U isn't shown.", "Counting from the valence-band top, the study from r²SCAN+rVV10's energies, in HSE06's gap of 1.0 eV, has (+1/−1) at 0.06 eV. That puts (+1/−1) 0.89 eV below HSE06's conduction-band bottom.", "At a charge of −1, it has 4 Te at 2.74 to 2.98 Å, where Hg had 4 Te at 2.73 to 3.19 Å, and lies 0.4 Å off the site. At a charge of +1, it has 5 Te at 2.76 to 3.38 Å, where Hg had 4 Te at 2.73 to 3.19 Å, and lies 0.9 Å off the site, and one Hg atom has moved 1.0 Å away from the defect's site.", "Places off the site weren't searched at a charge of −1, and so small an ion may lie lower at one. This Li has no valence electron left to give once the defect's charge is −1, so at +1 the further holes are on the host's atoms, some of which may have formed a new bond. Only the nearest neighbours are listed, so longer bonds may be left out.", "The level (+1/−1) lies so near the valence-band top that the charge +1 may not be stable.", "The remaining notes are on the crystal's structure and ground state.", "The crystal lies 9 meV per atom above another structure of this formula, a measured one (COD 1537778) in space group F-43m."]}, "run_times": {"this_property": ["Our DFT code, r²SCAN DFPT permittivity and Born charges with their ground state (6 atoms, 144 k-points, 576-point k-mesh for the density and further k-points of its own for the field's response): 2.8 min on 4 vCPUs (Intel Xeon Gold 6455B).", "Our DFT code, RPA@r²SCAN dielectric matrix at one q-point with its ground state (6 atoms, 4 k-points, 772 empty bands, 150 eV screening cutoff): 10 s on 16 vCPUs (AMD EPYC).", "Our DFT code, DD-RSH-CAM single point (6 atoms, 108 k-points): 52 s on 16 vCPUs (AMD EPYC).", "Our DFT code, DD-RSH-CAM's screened stand-in single point with band energies (6 atoms, 108 k-points, bands at 4 k-points): 86 s on 16 vCPUs (AMD EPYC).", "Our DFT code, r²SCAN single point, 2 runs (6 atoms): 9 s (75 k-points) and 18 s (243 k-points) on 4 vCPUs (Intel Xeon Platinum 8488C).", "Our DFT code, r²SCAN single point with band energies, 3 runs (6 atoms, 144 k-points): from 12 s (bands at 18 k-points) to 29 s (bands at 113 k-points) on 4 vCPUs, summing to 59 s.", "Our DFT code, HSE06 single point with band energies (6 atoms, 108 k-points, bands at 4 k-points): 56 s on 16 vCPUs (AMD EPYC).", "Our DFT code, r²SCAN DFPT Γ-point phonons, permittivity and Born charges with their ground state (6 atoms, 144 k-points, 576-point k-mesh for the density and further k-points of its own for the field's response): 76 s on 16 vCPUs (AMD EPYC).", "pydefect, finite-size charge corrections, 9 runs: 2 to 3 s each on 4 vCPUs, summing to 21 s.", "Its runs, timed or not, include those on the perfect crystal, and the semilocal search for the defect's structures."]}}